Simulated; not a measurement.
{"fragment": "N2O", "formula": "N2O", "face": "Pt(111)", "about": "Part of a network of reactions for the thermal atomic layer deposition of Pt on itself. The slab was cut from the crystal at rev-vdW-DF2's lattice (a = 3.954 Å), and is 6.8 Å thick, with its lowest 50% of atoms held. In rev-vdW-DF2's tests of this slab with Cl, CO and an adatom, a finer k-mesh than the energies' moved an energy of adsorption by up to 0.02 eV (1.5%), a wider cell (where the site was the same) by 0.03 eV (1.7%), and more held layers by 0.04 eV (2.7%), where the percentages are of those energies' mean size.", "method": "Plane-wave PAW DFT. rev-vdW-DF2 made the structures and vibrations, from starts that learned potentials proposed, and r²SCAN+rVV10, optB88-vdW and RPBE are single points on those structures. optB88-vdW is close kin to rev-vdW-DF2, so their agreement shows little, and RPBE has no dispersion, so it binds large fragments too weakly. A star marks what is adsorbed. Each fragment is alone in its cell on a clean face, where a film that grows is crowded and rough. Energies are electronic, with no zero-point energy unless they say so. The slab is Pt76, with its lowest 38 atoms held, in a cell of 1.29 nm² by 22.5 Å, with a dipole correction. Its k-mesh is 2×2 shifted for structures and 3×3 shifted for energies, which are extrapolated from a Gaussian smearing of 0.2 eV. Each energy had a search for lower electronic states. rev-vdW-DF2's also tested for a magnet, and the other methods have spin only where it found one. Free molecules and solids were relaxed in rev-vdW-DF2 too, in cells and meshes of their own, and each method has one cutoff for them and the slab. Atoms count as bonded within 1.22 times the sum of their covalent radii plus 0.1 Å, and hollows of different stacking aren't told apart. Wavenumbers are with the slab held still, so by the reduced mass the stretch of a bond to one of its atoms is too low, by up to about half where that atom is much the lighter.", "search": "The learned potential PET-MAD relaxed 112 starts, which were made by bringing the free molecule down onto the face, and as that could put its centre on the slab, 48 more that were docked. It then tried 64 changes to the lowest. Another learned potential relaxed 144 more starts. DFT relaxed 5 of the proposed structures.", "known_errors": ["Against 9 binding energies of H, O and small molecules on Ru, Rh and Ir, derived from measurements, the mean absolute error was 0.33 eV (29% of the mean size) in rev-vdW-DF2, 0.49 (43%) in r²SCAN+rVV10, 0.33 (29%) in optB88-vdW and 0.29 (25%) in RPBE. In rev-vdW-DF2, all of them were too strong. RPBE's error is mostly that of NH₃ and two alkanes, which it binds too weakly or not at all. In rev-vdW-DF2, 7 differences between them of over 0.2 eV (0.61 on average) were 25% off, and 100% had the right sign. So rev-vdW-DF2 missed our pass mark (0.2 eV and 25%, with differences under 50% off and 85% right in sign). Trends between faces are barely tested. No measured case had a halogen, a precursor or a large ligand, or was on Mo or a compound.", "A random 75 early fragments were searched again, about three times as hard and from another seed. In rev-vdW-DF2 that found a state over 0.1 eV lower (3% of a mean formation energy) in 6 of them, by at most 0.8 eV. The larger ones among them had had about 50 to 65 starts on PET-MAD, where later ones have 112."], "adsorption_energy_eV": {"reaction": "N2O(g) → N2O*", "rev-vdW-DF2": -0.2, "r²SCAN+rVV10": -0.32, "optB88-vdW": -0.22, "RPBE": 0.28, "range": "0.60 eV, 235% of their mean size (0.12 eV without RPBE)", "signs": "differ, but only by RPBE's"}, "formation_energy_eV": {"reaction": "2 NH3(g) + H2O(g) → N2O* + 4 H2(g)", "rev-vdW-DF2": 4.19, "r²SCAN+rVV10": 4.56, "optB88-vdW": 4.08, "RPBE": 4.65, "range": "0.57 eV, 13% of their mean size (0.48 eV without RPBE)", "signs": "agree"}, "desorption": {"about": "Whole, by detailed balance with an ideal gas, assuming that every collision sticks with no barrier, on 15 sites a nm². It may react sooner. The adsorbate's atoms vibrate harmonically on a rigid slab, with imaginary modes and those under 50 cm⁻¹ raised to that, which understates the entropy of what is loosely bound.", "°C": [200, 300, 400], "rev-vdW-DF2_zero_point_change_on_adsorbing_eV": 0.01, "free_energy_of_adsorption_at_10_Pa_eV": {"rev-vdW-DF2": [0.85, 1.06, 1.26], "r²SCAN+rVV10": [0.73, 0.94, 1.14], "optB88-vdW": [0.84, 1.04, 1.25]}, "log10_rate_constant_per_s": {"rev-vdW-DF2": [13.1, 13.3, 13.5], "r²SCAN+rVV10": [11.8, 12.3, 12.6], "optB88-vdW": [13.0, 13.2, 13.4], "range": [1.3, 1.0, 0.9]}, "unbound_at_this_structure_or_too_weakly_bound_for_a_rate_in": ["RPBE"]}, "in_rev-vdW-DF2": {"bonded": "N to 1 Pt", "bonds_to_the_slab_Å": {"N1–Pt(s)": [2.19]}, "own_bonds_Å": {"N1–N2": 1.14, "N2–O3": 1.18}, "bader_charge_e": -0.01, "bader_charges_e": {"N1": 0.02, "N2": 0.27, "O3": -0.3}, "work_function_eV": {"clean": 5.95, "with_it": 5.63}, "d_band_centre_of_the_bonded_atoms_when_clean_eV": -2.18, "largest_move_of_a_slab_atom_Å": 0.09, "wavenumbers_cm-1": "7i 26 99 102 121 501 517 1268 2246", "poses_and_their_eV_above_it_on_the_structures_mesh": [["N to 1 Pt", 0.0], ["N to 1 Pt; O to 1 Pt", 0.12], ["N to 1 Pt (×2)", 0.19]], "structure_Å": "N1 0.00 0.00 2.28; N2 0.56 0.54 3.11; O3 1.15 1.11 3.97; Pt(s) -0.04 -0.03 0.08"}, "run_times": ["a search for a fragment's poses with the learned potential PET-MAD (79 atoms): 677 s on 16 vCPUs (AMD EPYC).", "relaxations with a learned potential, and not DFT (79 atoms): 14 s on one shared H100.", "rev-vdW-DF2 relaxation of a slab, 6 runs (76 to 79 atoms): 85 to 407 s each on 16 vCPUs (AMD EPYC, Intel Xeon).", "rev-vdW-DF2 single point on a slab, with a search for lower electronic states, 3 runs (76 to 79 atoms): 46 to 508 s each on 16 vCPUs (AMD EPYC, Intel Xeon).", "r²SCAN+rVV10 single point on a slab, with a search for lower electronic states, 2 runs (76 to 79 atoms): 208 to 239 s each on 16 vCPUs (AMD EPYC).", "optB88-vdW single point on a slab, with a search for lower electronic states, 2 runs (76 to 79 atoms): 71 to 89 s each on 16 vCPUs (AMD EPYC).", "RPBE single point on a slab, with a search for lower electronic states, 2 runs (76 to 79 atoms): 49 to 78 s each on 16 vCPUs (AMD EPYC).", "rev-vdW-DF2 force constants of an adsorbate by finite differences in the DFT code (79 atoms): 510 s on 16 vCPUs (AMD EPYC)."]}